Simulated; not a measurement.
{"formula": "MnPdTe2", "space_group": "R3m", "property": "Bader charges", "method": {"name": "r²SCAN+rVV10, with Bader's analysis of the density", "program": "our DFT code", "known_error": "In our tests on over 100 crystals, our DFT code's and VASP's mean charges of an element differed by 0.01 e in the median, and by about 0.3 e at most, in perchlorates, where our DFT code's match a calculation with all the electrons."}, "notes": ["Sites are numbered by element in the order of the structure's list, and are given only where an element's atoms differ by 0.05 e or more.", "A Bader charge is not an oxidation state: in a salt it's usually smaller, and in an alloy it also counts how the atoms share the space.", "Our own script averages the atoms' charges, and gives any maximum of the density on a bond between two like atoms of a non-metal or metalloid to those atoms.", "Electrons between the atoms, as in an electride, count as an atom's unless the density has a maximum there.", "The values leave out spin–orbit coupling.", "The remaining notes are on the crystal's structure and ground state.", "r²SCAN+rVV10 can give a metal moments that are too large, or that the real one lacks, and can choose the wrong order."], "structure": {"cell": {"a": 4.12, "c": 20.916}, "sites": [["Mn", "3a", 0, 0, 0], ["Pd", "3a", 0, 0, 0.2629], ["Te", "3a", 0, 0, 0.3931], ["Te", "3a", 0, 0, 0.8723]], "relaxed_in": "r²SCAN+rVV10", "starting_structure": "a calculated one from the Alexandria database"}, "values": {"mean_charges_e": {"Mn": 0.9, "Pd": -0.35, "Te": -0.28}, "charges_of_unlike_sites_e": {"Te1": -0.51, "Te2": -0.05}, "mean_basin_volumes_Å3": {"Mn": 13.5, "Pd": 21.2, "Te": 33.9}}, "ground_state": {"method": "r²SCAN+rVV10", "program": "our DFT code", "energy_above_hull_meV_per_atom": 105, "magnetic_order": "ferromagnetic"}, "run_times": {"this_property": ["Our DFT code, r²SCAN+rVV10 single point with Bader charges (4 atoms, 2,048 k-points, spin-polarised): 51 s on 16 vCPUs (AMD EPYC)."]}}